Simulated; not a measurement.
{"formula": "C14H9ClN4O2", "space_group": "P2_1", "property": "spin–orbit splittings at the band edges", "method": {"name": "r²SCAN with spin–orbit coupling", "program": "dft", "known_error": "In our tests on 11 semiconductors with no atom heavier than tellurium, r²SCAN's split-off energies were typically 5% under the measured ones (in Carrier and Wei, arXiv:cond-mat/0403409), while its gaps are usually too narrow, and its spin splittings have had only one test against measurement (Sakano et al., arXiv:1205.3005)."}, "notes": ["The bands, and so the gap, were made self-consistent with spin–orbit coupling, with no atom moved.", "The remaining notes are on the crystal's structure and ground state.", "In a crystal of molecules, the gap in r²SCAN+rVV10 was typically 35 to 45% narrower than by G₀W₀ in our tests."], "structure": {"cell": {"a": 7.533, "b": 6.809, "c": 12.357, "beta": 91.23}, "sites": [["C", "2a", 0.0252, -0.0019, 0.3747], ["C", "2a", 0.0855, 0.3951, 0.1375], ["C", "2a", 0.0751, 0.0728, 0.4755], ["C", "2a", 0.145, 0.393, 0.032], ["C", "2a", 0.152, 0.958, 0.2979], ["C", "2a", 0.1973, 0.4419, 0.2248], ["C", "2a", 0.2526, 0.1095, 0.5], ["C", "2a", 0.3222, 0.441, 0.0127], ["C", "2a", 0.3294, 0, 0.3201], ["C", "2a", 0.3733, 0.4885, 0.2048], ["C", "2a", 0.3775, 0.0769, 0.4212], ["C", "2a", 0.3892, 0.4359, 0.9032], ["C", "2a", 0.4351, 0.4892, 0.0999], ["C", "2a", 0.4503, 1.0005, 0.1351], ["H", "2a", -0.0253, 0.1036, 0.5346], ["H", "2a", 0.0562, 0.3538, 0.9654], ["H", "2a", 0.113, 0.4691, 0.6446], ["H", "2a", 0.1135, 0.8925, 0.221], ["H", "2a", 0.1479, 0.4394, 0.3065], ["H", "2a", 0.2956, 0.1687, 0.5777], ["H", "2a", 0.3382, 0.0741, 0.0979], ["H", "2a", 0.4626, 0.5214, 0.2722], ["H", "2a", 0.4269, 0.0231, 0.9139], ["O", "2a", 0.3623, 0.7337, 0.622], ["O", "2a", 0.3774, 0.5931, 0.465], ["N", "2a", 0.2945, 0.3583, 0.818], ["N", "2a", 0.3861, 0.3716, 0.7308], ["N", "2a", 0.4398, 0.6378, 0.5543], ["N", "2a", 0.4578, 0.9595, 0.2419], ["Cl", "2a", 0.1334, 0.8341, 0.8381]], "relaxed_in": "r²SCAN+rVV10", "starting_structure": "a measured one from the Crystallography Open Database"}, "values": {"r²SCAN_gap_without_the_coupling_eV": 2.17, "r²SCAN_gap_with_the_coupling_eV": 2.17, "valence_top_at": "Γ", "conduction_bottom_at": "Γ", "valence_spin_splitting_meV": 0, "valence_spin_splitting_coefficient_α_eV_Å": "under 0.05", "conduction_spin_splitting_meV": 0, "conduction_spin_splitting_coefficient_α_eV_Å": "under 0.05"}, "ground_state": {"method": "r²SCAN+rVV10", "program": "dft", "energy_above_hull_meV_per_atom": 420, "magnetic_order": "none"}, "notes_on_the_results": {"notes": ["Without the coupling, neither edge is a threefold level that lies clear of the other bands, so no split-off energy is given.", "Spins at the valence edge: the band's two branches lie within 1 meV of each other. Near Γ they have no splitting that is linear in k, or one with a coefficient under 0.05 eV Å.", "Spins at the conduction edge: the band's two branches lie within 1 meV of each other. Near Γ they have no splitting that is linear in k, or one with a coefficient under 0.05 eV Å.", "The remaining notes are on the crystal's structure and ground state.", "Its volume ends 7% smaller than in the measured structure from which it began. The calculation leaves out thermal and zero-point expansion."]}, "run_times": {"this_property": ["r²SCAN single point, 2 runs (60 atoms): 14 s (18 k-points) and 38 s (64 k-points) on 16 vCPUs (Intel Xeon).", "r²SCAN single point with band energies, 2 runs (60 atoms, 18 k-points): 21 s (bands at 11 k-points) and 51 s (bands at 66 k-points) on 16 vCPUs (Intel Xeon).", "r²SCAN+SOC single point with band energies (60 atoms, 18 k-points, with a search for the band edges over many further k-points): 4.1 min on 16 vCPUs (Intel Xeon).", "Together these used 99 vCPU-minutes."]}}